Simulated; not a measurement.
{"series": "Scattering at the faces of W (bcc), with one adsorbed H in the cell", "what_changes": "the face", "about": "These values are gathered from the members' own records, and the series may have further members that aren't given here. A pair of members is compared in the methods that have both. The methods disagree on it if two put it in opposite orders, each by more than any stated margin, and it's otherwise too close to tell if one is within that margin. Signs are counted likewise. A percentage is null where the mean size is within the margin. Agreement between methods doesn't show that they're right.", "quantities": [{"quantity": "the defect's cross-section, in Å²", "methods_and_checks": ["Plane-wave PAW DFT in the DFT code gave the probabilities with which the face reflects each Bloch state at the Fermi level of a half-infinite crystal into each other one. Boltzmann's equation then gave what that costs a current along the face, with the crystal's own band velocities and one mean free path for all states. Nothing is fitted. Structures were relaxed in r²SCAN (with rVV10 under a sheet), in cells about 1 nm wide, but for steps and ordered layers. A learned potential first relaxed any defects and roughness, and annealed or melted any cover that was laid at random, which may have ordered. All methods share those structures. Faces and their endings were chosen by their geometry, and not by their energies. drift_lost is 0 for a face that keeps every electron's velocity along it, and 1 for a diffuse one, and it passes 1 where electrons are turned back. One minus it is the specularity that gives a thick film the same resistivity under Fuchs' boundary condition on this crystal's own Fermi surface. That isn't the one that the free-electron formula would fit, nor the share that keeps its wavevector. The added resistivity times the thickness is for one such face on a film that is much thicker than the mean free path, and doesn't depend on that path. Both are means over the current's directions in the face, unless one is named. A point defect's cross-section is the rise in drift_lost over the flat bare face's, times the area for each defect. The atoms are frozen. Left out are roughness on scales beyond the cell, any conduction by surface states or by a covering layer itself, collisions while an electron lingers at the face, and a thin film's own quantised bands. This method missed its lab check. The main method differed from 14 measured rises in resistivity of thin single-crystal films, of 6 elemental metals, by a factor of 1.8 on average (all too low), with a guessed roughness or cover and the other face diffuse. In the one magnet it was over fourfold too low. It differed from 12 measured effects of covering or roughening a face by a factor of 2.0 on average, and on differences between one metal's covers did hardly better than predicting none. Nearly all of those measurements are from one laboratory. No compound has a firm check. Earlier calculations of scattering at faces missed too. For adsorbates in eight small cells, a cutoff of 570 eV, a thicker slab and a denser self-consistent mesh each moved drift_lost by at most 1.5%, four times the summed k-points by at most 3% (but one bare face's by 7%), and a deeper and finer relaxation by at most 6%. Cells 1.5 times as wide moved it by at most 3% for four rough faces and by +13% for an oxidised one, and raised four lone adsorbates' cross-sections by 0 to 23%. A smearing of 0.2 eV can itself change a face's reflections. Quantum wave packets, in tight-binding models fitted to DFT, were run on wide unrelaxed films 4 to 10 nm thick, with a lifetime of 15 fs. Their rise over the bulk's resistivity was the following multiple of this model's for the same finite film: 1.07 to 1.4 for rough Cu(111) and Cu(100), 1.4 to 1.6 for rough Rh(111), 1.6 to 2.4 for rough Mo(100), 0.8 to 0.9 for flat Cu(111), 1.2 to 1.3 for flat Rh(111), and 1.6 to 1.9 for flat Mo(100). On flat Cu(100) they gave a rise of 2 to 4%, where this model gives under 0.5%."], "members": [{"member": "W(110)", "note": "It has one in each 114 Å².", "r²SCAN": 7.4, "PBEsol": 7.3, "LAK": 5.1, "PBEsol+SOC": 6.3}, {"member": "W(100)", "note": "It has one in each 161 Å². In this cell the flat bare face is reconstructed, with its outermost atoms 0.27 Å rms off the crystal's period. It may differ in another cell or when warm.", "r²SCAN": 12.7, "PBEsol": 11.6, "LAK": 17.8, "PBEsol+SOC": 11.5}], "agreement": {"margin": 1.5, "all methods": {"on_each_member's_sign": {"agree": 2, "disagree": 0}, "on_each_pair's_order": {"agree": 1, "disagree": 0}}, "PBEsol against r²SCAN": {"on_each_member's_sign": {"agree": 2, "disagree": 0}, "on_each_pair's_order": {"agree": 1, "disagree": 0}, "mean_difference": -0.6, "mean_absolute_difference_as_percent_of_the_mean_size": 6.0, "mean_absolute_difference_in_changes_between_members_as_percent_of_their_mean_size": 18.9}, "LAK against r²SCAN": {"on_each_member's_sign": {"agree": 2, "disagree": 0}, "on_each_pair's_order": {"agree": 1, "disagree": 0}, "mean_difference": 1.4, "mean_absolute_difference_as_percent_of_the_mean_size": 36.8, "mean_absolute_difference_in_changes_between_members_as_percent_of_their_mean_size": 139.6}, "PBEsol+SOC against r²SCAN": {"on_each_member's_sign": {"agree": 2, "disagree": 0}, "on_each_pair's_order": {"agree": 1, "disagree": 0}, "mean_difference": -1.15, "mean_absolute_difference_as_percent_of_the_mean_size": 11.4, "mean_absolute_difference_in_changes_between_members_as_percent_of_their_mean_size": 1.9}}}, {"quantity": "the rise in resistivity times thickness for one defect on each nm², in µΩ cm nm", "methods_and_checks": ["Plane-wave PAW DFT in the DFT code gave the probabilities with which the face reflects each Bloch state at the Fermi level of a half-infinite crystal into each other one. Boltzmann's equation then gave what that costs a current along the face, with the crystal's own band velocities and one mean free path for all states. Nothing is fitted. Structures were relaxed in r²SCAN (with rVV10 under a sheet), in cells about 1 nm wide, but for steps and ordered layers. A learned potential first relaxed any defects and roughness, and annealed or melted any cover that was laid at random, which may have ordered. All methods share those structures. Faces and their endings were chosen by their geometry, and not by their energies. drift_lost is 0 for a face that keeps every electron's velocity along it, and 1 for a diffuse one, and it passes 1 where electrons are turned back. One minus it is the specularity that gives a thick film the same resistivity under Fuchs' boundary condition on this crystal's own Fermi surface. That isn't the one that the free-electron formula would fit, nor the share that keeps its wavevector. The added resistivity times the thickness is for one such face on a film that is much thicker than the mean free path, and doesn't depend on that path. Both are means over the current's directions in the face, unless one is named. A point defect's cross-section is the rise in drift_lost over the flat bare face's, times the area for each defect. The atoms are frozen. Left out are roughness on scales beyond the cell, any conduction by surface states or by a covering layer itself, collisions while an electron lingers at the face, and a thin film's own quantised bands. This method missed its lab check. The main method differed from 14 measured rises in resistivity of thin single-crystal films, of 6 elemental metals, by a factor of 1.8 on average (all too low), with a guessed roughness or cover and the other face diffuse. In the one magnet it was over fourfold too low. It differed from 12 measured effects of covering or roughening a face by a factor of 2.0 on average, and on differences between one metal's covers did hardly better than predicting none. Nearly all of those measurements are from one laboratory. No compound has a firm check. Earlier calculations of scattering at faces missed too. For adsorbates in eight small cells, a cutoff of 570 eV, a thicker slab and a denser self-consistent mesh each moved drift_lost by at most 1.5%, four times the summed k-points by at most 3% (but one bare face's by 7%), and a deeper and finer relaxation by at most 6%. Cells 1.5 times as wide moved it by at most 3% for four rough faces and by +13% for an oxidised one, and raised four lone adsorbates' cross-sections by 0 to 23%. A smearing of 0.2 eV can itself change a face's reflections. Quantum wave packets, in tight-binding models fitted to DFT, were run on wide unrelaxed films 4 to 10 nm thick, with a lifetime of 15 fs. Their rise over the bulk's resistivity was the following multiple of this model's for the same finite film: 1.07 to 1.4 for rough Cu(111) and Cu(100), 1.4 to 1.6 for rough Rh(111), 1.6 to 2.4 for rough Mo(100), 0.8 to 0.9 for flat Cu(111), 1.2 to 1.3 for flat Rh(111), and 1.6 to 1.9 for flat Mo(100). On flat Cu(100) they gave a rise of 2 to 4%, where this model gives under 0.5%."], "members": [{"member": "W(110)", "note": "It has one in each 114 Å².", "r²SCAN": 1.08, "PBEsol": 0.98, "LAK": 0.84, "PBEsol+SOC": 1.0}, {"member": "W(100)", "note": "It has one in each 161 Å². In this cell the flat bare face is reconstructed, with its outermost atoms 0.27 Å rms off the crystal's period. It may differ in another cell or when warm.", "r²SCAN": 2.47, "PBEsol": 2.0, "LAK": 4.07, "PBEsol+SOC": 2.31}], "agreement": {"margin": 0.2, "all methods": {"on_each_member's_sign": {"agree": 2, "disagree": 0}, "on_each_pair's_order": {"agree": 1, "disagree": 0}}, "PBEsol against r²SCAN": {"on_each_member's_sign": {"agree": 2, "disagree": 0}, "on_each_pair's_order": {"agree": 1, "disagree": 0}, "mean_difference": -0.285, "mean_absolute_difference_as_percent_of_the_mean_size": 16.1, "mean_absolute_difference_in_changes_between_members_as_percent_of_their_mean_size": 26.6}, "LAK against r²SCAN": {"on_each_member's_sign": {"agree": 2, "disagree": 0}, "on_each_pair's_order": {"agree": 1, "disagree": 0}, "mean_difference": 0.68, "mean_absolute_difference_as_percent_of_the_mean_size": 51.8, "mean_absolute_difference_in_changes_between_members_as_percent_of_their_mean_size": 132.4}, "PBEsol+SOC against r²SCAN": {"on_each_member's_sign": {"agree": 2, "disagree": 0}, "on_each_pair's_order": {"agree": 1, "disagree": 0}, "mean_difference": -0.12, "mean_absolute_difference_as_percent_of_the_mean_size": 6.8, "mean_absolute_difference_in_changes_between_members_as_percent_of_their_mean_size": 5.8}}}]}